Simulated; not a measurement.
{"conductor": "CoSi2 (fluorite)", "boundary": "Σ3 (112)[1-10] symmetric tilt boundary", "disorientation_deg": 60.0, "guest": "Cu in place of Co", "series": ["The resistance that guests add to the Σ3 (112)[1-10] symmetric tilt boundary of CoSi2 (fluorite)", "The resistance that Cu adds to conductors' grain boundaries"], "method": "Landauer transmission at zero bias between two semi-infinite perfect crystals, from plane-wave PAW DFT in our DFT code, in r²SCAN, PBEsol and LAK (the meta-GGA of Lebeda, Aschebrock and Kümmel), all on one structure. The junction's potential comes from a slab of 135 atoms, with about 15 Å or more of each crystal, k-points that span 38 Å or more, a Gaussian smearing of 0.1 eV and no search for lower electronic states. Each crystal's potential comes from a bulk run of its own. The plane waves fade out smoothly around 510 eV in r²SCAN, 390 eV in PBEsol and 570 eV in LAK. The conductance per area, G, is averaged over the electrons' energies at 300 K, with the atoms at rest, and is summed over 572 inequivalent k-points in r²SCAN, which the program refined. With G₁ and G₂ the perfect crystals' ballistic conductances, the specific resistance is 1/G − (1/G₁ + 1/G₂)/2, a formula that takes the arriving electrons' directions to be randomised. 1 fΩ m² is 10⁻¹⁵ Ω m². Those sizes and methods are of the cell with 2.89 guests per nm². The clean boundary has the same cutoffs, in its own repeat.", "structure_found_by": "The clean boundary is flat, ordered and at 0 K. 869 trials on interatomic potentials, ranked by the learned potential PET-MAD, proposed its forms, at the crystal's own composition. r²SCAN relaxed the best in a periodic bicrystal, whose boundaries are about 12 Å apart, and this is the lowest that ended soundly, or the simplest that ties with it. It was then set between two perfect crystals at r²SCAN's lattice, which were held at the offset of that bicrystal's grains, and r²SCAN relaxed the 19 Å between them again, in a slab with about 7 Å or more of each. At 0.96 guests per nm², a learned potential proposed the guest's sites, r²SCAN relaxed 6 of them, and the lowest sound one was taken. Each denser cell starts from that site in a smaller repeat, with no new search, so it needn't be the lowest form at its coverage, and whether it would form wasn't calculated. Every cell was relaxed as a bicrystal with guests at one of its two boundaries, whose grains could part and slide, and then between perfect crystals as the clean one was. The guests are an ordered array, and not a random one. The dilute guest had no moment over 0.1 μB, so no cell has spin.", "tests": "On 15 ordered grain boundaries in 11 conductors, 25 Å of each crystal in the slab changed the resistance by at most 0.5%. Relaxing a region about 10 Å thicker around each of those boundaries changed its resistance by at most 2%. As a second code, SIESTA with TBtrans repeated 200 of our smaller ordered boundaries in PBEsol, on the same structures and by the same formula. Of those, 95 had a guest, and 183 were drawn at random. It gave no result on 2 more. Our DFT code's whole resistance differed from SIESTA's by a median 1.3%, and by at most 20%. In seven null tests, in which the guest was the host's own atom in a shaken supercell, the resistance came within 1.5% of the clean boundary's, and our margin for a real change is twice that. Without the refined run, what the guests add in the main method moved by a median 0.2% of the clean boundary's resistance, and by at most 3%, in 51 cells of 19 cases. A null test at copper's coherent twin was then 3.6% off, so without that run the margin is 7% at a boundary that reflects under a tenth.", "lab_check": "We found no usable measurement of what a known amount of an impurity adds to a boundary's resistance. On elemental metals' clean boundaries this method missed its lab check, as in earlier studies, since real polycrystals resisted up to several times as much.", "the_dilute_site": {"about": "In r²SCAN, PBEsol and RPBE, on r²SCAN's structures, scaled to each method's lattice, at a fixed length and at 0 K. A negative energy favours the boundary over the guest's lowest such site in the bulk. In 20 tests, twice the area moved such an energy by about 0.04 eV on average (3 to 6% of the mean size), and by 0.2 eV at most. The lab check above isn't of these energies.", "sort": "in place of Co", "distance_from_the_boundary's_plane_A": 1.17, "segregation_energy_eV": {"r²SCAN": -0.2, "PBEsol": -0.22, "RPBE": -0.22}}, "by_coverage": [{"guests_per_nm2": 0.96, "guests'_spacing_along_their_rows_and_between_those_A": [9.2, 11.3], "doubts": ["Some of these results are doubtful; see the notes after them."], "results": {"r²SCAN": {"specific_resistance_fOhm_m2": 1.7, "conductance_per_fOhm_m2": 0.3414, "perfect_crystal's_ballistic_conductance_per_fOhm_m2": 0.811, "percent_of_channels_reflected": 57.9, "program's_estimate_of_the_k_sum's_error_in_the_conductance_percent": 0.5}, "PBEsol": {"specific_resistance_fOhm_m2": 1.59, "conductance_per_fOhm_m2": 0.3556, "perfect_crystal's_ballistic_conductance_per_fOhm_m2": 0.817, "percent_of_channels_reflected": 56.5, "program's_estimate_of_the_k_sum's_error_in_the_conductance_percent": 0.6}, "LAK": {"specific_resistance_fOhm_m2": 1.79, "conductance_per_fOhm_m2": 0.3298, "perfect_crystal's_ballistic_conductance_per_fOhm_m2": 0.806, "percent_of_channels_reflected": 59.1, "program's_estimate_of_the_k_sum's_error_in_the_conductance_percent": 0.5}}, "clean_boundary's_specific_resistance_fOhm_m2": {"r²SCAN": 1.71, "PBEsol": 1.6, "LAK": 1.8}, "added_resistance_fOhm_m2": {"r²SCAN": -0.01, "PBEsol": -0.01, "LAK": -0.01}, "added_as_percent_of_the_clean": {"r²SCAN": -1, "PBEsol": -1, "LAK": -1}, "agreement": "The change is within our margin of 3% in every method.", "in_r²SCAN": {"guest's_neighbours_within_1.25_times_its_shortest_bonds_A": {"Si": [2.31, 2.35, 2.36, 2.36, 2.39, 2.39, 2.45], "Co": [2.41]}, "widening_over_the_clean_boundary_A": 0.02, "grains'_slide_from_the_start_A": 0.02, "largest_change_in_a_distance_under_3.5_A_from_the_start_A": 0.03, "guest's_Bader_charge_e": -0.65}, "notes_on_the_results": {"doubts": ["In r²SCAN and PBEsol and LAK this cell or the clean one lacks the second, refined self-consistent run, so their difference is less sure."]}}, {"guests_per_nm2": 2.89, "guests'_spacing_along_their_rows_and_between_those_A": [3.8, 9.2], "doubts": ["Some of these results are doubtful; see the notes after them."], "results": {"r²SCAN": {"specific_resistance_fOhm_m2": 1.29, "conductance_per_fOhm_m2": 0.3959, "perfect_crystal's_ballistic_conductance_per_fOhm_m2": 0.812, "percent_of_channels_reflected": 51.2, "program's_estimate_of_the_k_sum's_error_in_the_conductance_percent": 0.7}, "PBEsol": {"specific_resistance_fOhm_m2": 1.23, "conductance_per_fOhm_m2": 0.4074, "perfect_crystal's_ballistic_conductance_per_fOhm_m2": 0.818, "percent_of_channels_reflected": 50.2, "program's_estimate_of_the_k_sum's_error_in_the_conductance_percent": 0.7}, "LAK": {"specific_resistance_fOhm_m2": 1.35, "conductance_per_fOhm_m2": 0.3866, "perfect_crystal's_ballistic_conductance_per_fOhm_m2": 0.807, "percent_of_channels_reflected": 52.1, "program's_estimate_of_the_k_sum's_error_in_the_conductance_percent": 0.7}}, "clean_boundary's_specific_resistance_fOhm_m2": {"r²SCAN": 1.71, "PBEsol": 1.6, "LAK": 1.8}, "added_resistance_fOhm_m2": {"r²SCAN": -0.41, "PBEsol": -0.37, "LAK": -0.46}, "added_as_percent_of_the_clean": {"r²SCAN": -24, "PBEsol": -23, "LAK": -25}, "agreement": "All 3 methods with a value have it lower the resistance, by 23% to 25%.", "in_r²SCAN": {"guest's_neighbours_within_1.25_times_its_shortest_bonds_A": {"Si": [2.32, 2.33, 2.36, 2.37, 2.41, 2.41, 2.44], "Co": [2.43]}, "widening_over_the_clean_boundary_A": 0.06, "grains'_slide_from_the_start_A": 0.43, "largest_change_in_a_distance_under_3.5_A_from_the_start_A": 0.4, "guest's_Bader_charge_e": -0.63}, "notes_on_the_results": {"doubts": ["From its start at the searched site the grains slid by 0.4 Å, and neighbours' distances changed by up to 0.4 Å. So the boundary has changed its form, and the added resistance includes that.", "In r²SCAN and PBEsol and LAK this cell or the clean one lacks the second, refined self-consistent run, so their difference is less sure."]}}], "the_boundary": {"about": "In r²SCAN, for the clean boundary in the periodic bicrystal. A bond joins unlike atoms within 2.88 Å. An atom is disturbed if its neighbours lie, as a root mean square, over a tenth of the shortest bond from their places in either grain.", "lattice_constants_A": [5.316, 5.316, 5.316], "energy_J_m2": 0.712, "excess_volume_A3_per_A2": 0.14, "repeat's_area_A2": 34.6, "the_boundary's_plane_is": "no mirror or glide plane", "disturbed_atoms_per_nm2": 43.3, "net_bonds_missing_per_nm2": 2.9, "shortest_distances_A": {"bicrystal": {"Co–Co": 2.41, "Co–Si": 2.22, "Si–Si": 2.42}, "bulk": {"Co–Co": 3.76, "Co–Si": 2.3, "Si–Si": 2.66}}}, "structure_at_2.89_guests_per_nm2": {"guest's_place_among_the_atoms_between_counted_from_0": 28, "repeat_in_the_plane_A": [[3.7587, 0.0, 0.0], [0.0, 9.2068, 0.0]], "lower_crystal": {"fills_the_heights_below_A": 2.692, "vectors_A": [[-3.7587, 0.0, 0.0], [0.0, -9.2068, 0.0], [1.8793, -3.0689, 1.085]], "atoms_A": [["Co", 2.819, -1.179, -0.02], ["Si", 2.819, -0.412, 2.15], ["Si", 2.819, 1.123, 6.49]]}, "atoms_between_A": [["Si", 0.94, 1.117, 3.226], ["Si", 0.94, 5.72, 3.241], ["Co", 0.94, 8.023, 3.237], ["Si", 2.819, 7.252, 4.319], ["Si", 2.819, 2.646, 4.323], ["Co", 2.819, 4.947, 4.32], ["Si", 0.94, 4.176, 5.397], ["Si", 0.94, 8.776, 5.413], ["Co", 0.94, 1.872, 5.402], ["Si", 2.819, 1.105, 6.482], ["Si", 2.819, 5.71, 6.487], ["Co", 2.819, 8.008, 6.5], ["Si", 0.94, 2.635, 7.573], ["Co", 0.94, 4.942, 7.57], ["Si", 0.94, 7.25, 7.597], ["Co", 2.819, 1.86, 8.658], ["Si", 2.819, 4.178, 8.651], ["Si", 2.819, 8.77, 8.658], ["Si", 0.94, 5.685, 9.729], ["Si", 0.94, 1.111, 9.767], ["Co", 0.94, 8.028, 9.803], ["Si", 2.819, 7.216, 10.733], ["Si", 2.819, 2.579, 10.778], ["Co", 2.819, 4.923, 10.807], ["Si", 0.94, 4.076, 11.859], ["Si", 0.939, 8.661, 11.999], ["Co", 0.94, 1.773, 12.024], ["Si", 2.819, 7.083, 13.144], ["Cu", 2.819, 4.713, 13.227], ["Si", 2.819, 2.275, 13.275], ["Co", 0.94, 7.77, 14.142], ["Si", 0.94, 0.862, 14.226], ["Si", 0.939, 5.492, 14.353], ["Si", 2.819, 8.497, 15.344], ["Co", 2.819, 1.575, 15.376], ["Si", 2.819, 3.873, 15.429], ["Si", 0.94, 7.002, 16.414], ["Co", 0.94, 4.672, 16.443], ["Si", 0.94, 2.348, 16.476], ["Co", 2.819, 7.739, 17.504], ["Si", 2.819, 5.443, 17.548], ["Si", 2.819, 0.831, 17.552], ["Si", 0.94, 8.501, 18.611], ["Si", 0.94, 3.903, 18.625], ["Co", 0.94, 1.595, 18.633], ["Si", 2.819, 2.375, 19.705], ["Si", 2.819, 6.981, 19.696], ["Co", 2.819, 4.674, 19.704], ["Si", 0.94, 5.447, 20.785], ["Si", 0.94, 0.84, 20.805], ["Co", 0.94, 7.747, 20.786]], "upper_crystal": {"fills_the_heights_above_A": 21.333, "vectors_A": [[3.7587, 0.0, 0.0], [0.0, 9.2068, 0.0], [-1.8793, 3.0689, 1.085]], "atoms_A": [["Co", 0.94, 10.821, 12.11], ["Si", 0.94, 10.054, 14.28], ["Si", 0.94, 8.519, 18.62]]}}, "run_times": ["r²SCAN relaxation between two leads, in our DFT code (87 atoms): 24 s on one H200.", "r²SCAN relaxation of a bicrystal and its third vector, in our DFT code, 2 runs (198 atoms): 11 to 18 s each on one H100.", "r²SCAN relaxation between two leads, in our DFT code, 2 runs (87 to 261 atoms): 25 to 31 s each on one H100.", "r²SCAN transmission in our DFT code, 3 runs (135 to 405 atoms): 70 to 395 s each on one H100.", "PBEsol transmission in our DFT code, 2 runs (135 to 405 atoms): 78 to 310 s each on one H100.", "LAK transmission in our DFT code, 3 runs (135 to 405 atoms): 63 to 551 s each on one H100.", "PBEsol transmission in our DFT code (135 atoms): 467 s on 32 vCPUs (AMD EPYC).", "r²SCAN relaxation of a bicrystal and its third vector, in our DFT code, 2 runs (66 atoms): 37 to 309 s each on 16 vCPUs (AMD EPYC, Intel Xeon)."]}